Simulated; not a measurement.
{"formula": "Cs2KAmBr6", "space_group": "Fm-3m", "property": "band gap", "method": {"name": "HSE06, without phonons or spin–orbit coupling", "program": "our DFT code", "known_error": "We have no test on such magnets, and in our tests on four magnetic dioxides of actinides HSE06 missed the measured gap by 0.3 eV on average."}, "notes": ["The least direct gap is taken within one spin.", "With americium this gap may depend on the code: in our one test, of its diiodide, VASP's was 0.4 eV narrower than our DFT code's.", "Spin–orbit coupling, which is left out, splits a partly filled f shell, and may change this gap markedly.", "The remaining notes are on the crystal's structure and ground state.", "Nearly all the compounds of Am from which the hull is built are copies of like elements' compounds, so a missing competing phase is likelier than usual.", "A partly filled 5f shell has several states in r²SCAN, and a calculation can end in one that is up to 0.1 eV per atom above the lowest, with another gap and another ranking of the magnetic orders. In our tests against measurement, r²SCAN bound trivalent americium too weakly, by about 0.8 eV for each Am atom, and tetravalent by 0.4. So it can make americium divalent where it really isn't.", "The ground state's moments on americium are the spins alone, without the orbital moments that spin–orbit coupling brings. In trivalent americium, the usual kind, the orbital moment cancels the spin, so americium may really have no moment.", "r²SCAN puts the filled 5f levels of americium too high and the empty ones too low, so the real gap may be much wider than r²SCAN's, as it was by 1.5 to 2 eV in our tests of three dioxides.", "r²SCAN+rVV10 can choose the wrong magnetic order, or give one to a crystal that really has none."], "caution": "The crystal's structure or ground state is in some doubt; see the notes after the results.", "structure": {"cell": {"a": 11.766}, "sites": [["Cs", "8c", 0.25, 0.25, 0.25], ["K", "4a", 0, 0, 0], ["Am", "4b", 0.5, 0.5, 0.5], ["Br", "24e", 0.2593, 0, 0]], "relaxed_in": "r²SCAN+rVV10", "starting_structure": "a guess, made by putting other elements into another crystal's structure, with its cell estimated from like compounds, by learned potentials and a fit to DFT's volumes"}, "values": {"band_gap_eV": 2.66, "gap_type": "indirect", "valence_top_at": "Γ", "conduction_bottom_at": "L", "least_direct_gap_eV": 2.79, "least_direct_gap_at": "Γ", "band_gap_with_spin_orbit_eV": null}, "ground_state": {"method": "r²SCAN+rVV10", "program": "our DFT code", "energy_above_hull_meV_per_atom": 39, "band_gap_eV": 0.54, "band_gap_with_spin_orbit_eV": 0.41, "magnetic_order": "ferromagnetic", "kind_of_order_is_decided_in_this_method": false}, "notes_on_the_results": {"notes": ["Both edges belong to the majority spin.", "HSE06 with spin–orbit coupling isn't set up here for magnets. The change that the coupling makes in r²SCAN+rVV10 would leave a gap of 2.53 eV, but what it does to this partly filled shell there needn't hold in HSE06.", "The remaining notes are on the crystal's structure and ground state.", "The magnetic order is undecided, since the lowest states are too close to rank with confidence. The spins lie 8.3 Å or more apart and hardly couple, so they would be paramagnetic at all but the lowest temperatures.", "A distortion to a lower symmetry strains the crystal by up to 1.5%, which is averaged out in the structure that is given."]}, "run_times": {"this_property": ["Our DFT code, HSE06 single point with band energies, 2 runs (10 atoms, 16 k-points, bands at 2 k-points, spin-polarised): 62 s to 1.7 min each on 16 vCPUs (Intel Xeon).", "Our DFT code, PBEsol+U single point, 2 runs (10 atoms, 9 k-points, spin-polarised): 22 to 25 s each on 4 vCPUs (Intel Xeon).", "Our DFT code, PBEsol+U search for the lowest filling of the orbitals (10 atoms, 9 k-points, spin-polarised, light settings): 80 s on 4 vCPUs (Intel Xeon).", "Together these used 52 vCPU-minutes."]}}